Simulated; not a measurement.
{"formula": "MnRuZn2", "space_group": "P4/mmm", "property": "relaxed structure and formation energy", "method": {"name": "r²SCAN", "program": "dft", "known_error": "On magnetic metals in our tests, it missed measured formation enthalpies by 0.08 eV per atom and volumes by 2% on average. Its competing phases and elements may have used any of our builds. Put on one zero, their energies agreed within 0.13 meV per atom in nine of ten, but about one magnetic run in fifty ended in another state."}, "notes": ["A learned potential took the relaxation's first steps, and DFT finished it. No distortion of lower symmetry was looked for, except any that an order of spins or orbitals brings, so the crystal may be unstable against one.", "The hull is built from a list of measured and predicted phases of these elements, in the same method. Most of those were relaxed by a learned potential and then loosely by DFT, which in a few left the potential's cell as it was.", "In our tests the cohesive energies of 22 transition metals missed by 0.4 eV per atom on average, and a compound carries its elements' errors in proportion.", "The states at the Fermi level are averaged over about 0.1 eV.", "Our list of phases has no other structure of this formula, so none was compared.", "r²SCAN can give a metal moments that are too large, or that the real one lacks, and can choose the wrong order."], "values": {"formation_energy_eV_per_atom": -0.168, "energy_above_hull_meV_per_atom": 0, "cohesive_energy_eV_per_atom": 3.29, "band_gap_eV": 0.0, "states_at_fermi_level_per_eV_per_atom": 0.27, "unenhanced_sommerfeld_coefficient_mJ_per_K2_per_mol_of_atoms": 0.64, "density_g_per_cm3": 8.71, "volume_Å3_per_atom": 13.67, "magnetic_order": "ferromagnetic", "kind_of_order_is_decided_in_this_method": true, "net_moment_μB_per_formula_unit": 4.53, "dimensions_of_bonding": 3, "is_polar": false, "nearest_neighbours_Å": {"Mn–Ru": 2.67, "Zn–Zn": 2.67}, "neighbours": {"Mn": "4 Ru at 2.67 Å and 8 Zn at 2.69 Å [cuboctahedron]", "Ru": "4 Mn at 2.67 Å and 8 Zn at 2.69 Å [cuboctahedron]", "Zn": "4 Zn at 2.67 Å, 4 Mn at 2.69 Å and 4 Ru at 2.69 Å [cuboctahedron]"}, "shortest_distances_of_other_pairs_Å": {"Mn–Mn": 3.78, "Ru–Ru": 3.78}, "lowest_mixture_of_other_formulas": [{"formula": "RuZn3", "space_group": "I4/mmm", "share_of_atoms": 0.667, "formation_energy_eV_per_atom": -0.175, "structure_is_from": "the Materials Project"}, {"formula": "Mn3Ru", "space_group": "P4/mmm", "share_of_atoms": 0.333, "formation_energy_eV_per_atom": -0.151, "structure_is_from": "our own calculations"}], "energy_above_that_mixture_meV_per_atom": -1}, "structure": {"cell": {"a": 3.777, "c": 3.834}, "sites": [["Mn", "1a", 0, 0, 0], ["Ru", "1c", 0.5, 0.5, 0], ["Zn", "2e", 0, 0.5, 0.5]], "relaxed_in": "r²SCAN", "before_relaxation": {"source": "a calculated one from the Alexandria database", "space_group": "P4/mmm", "cell": {"a": 3.805, "c": 3.84}, "sites": [["Mn", "1a", 0, 0, 0], ["Ru", "1c", 0.5, 0.5, 0], ["Zn", "2e", 0, 0.5, 0.5]]}}, "notes_on_the_results": {"notes": ["The formation energy is relative to antiferromagnetic δ-Mn (lower in r²SCAN than its usual form), hcp Ru and hcp Zn."]}, "run_times": {"relaxation_and_ground_state": ["The learned potential PET-OMat, first guess at the structure, which DFT may not use (4 atoms): 12 s on 4 vCPUs (AMD EPYC).", "r²SCAN single point, 11 runs (spin-polarised): from 6 s (4 atoms, 150 k-points) to 19 s (8 atoms, 432 k-points, light settings) on 4 vCPUs, summing to 2.0 min.", "r²SCAN single point (16 atoms, 256 k-points, spin-polarised, light settings): 9 s on 16 vCPUs (Intel Xeon).", "r²SCAN relaxation (4 atoms, 686 k-points, spin-polarised, 4 steps): 11 s on 4 vCPUs (Intel Xeon).", "r²SCAN relaxation, 3 runs (spin-polarised): from 9 s (8 atoms, 384 k-points, 5 steps) to 31 s (8 atoms, 350 k-points, 8 steps) on 16 vCPUs (Intel Xeon), summing to 52 s.", "r²SCAN single point with band energies (4 atoms, 3,920 k-points, bands at 322 k-points, spin-polarised): 9 s on 16 vCPUs (Intel Xeon).", "Together these used 28 vCPU-minutes."]}}